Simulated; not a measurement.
{"formula": "CuNiSnO4", "space_group": "Imma", "property": "refractive index and optical absorption", "method": {"name": "r²SCAN+U by independent particles, moved to HSE06's gap, without excitons, local fields, phonons or spin–orbit coupling", "program": "dft", "known_error": "Our tests don't cover a spectrum that fails its checks."}, "notes": ["HSE06 can hold up moments and open a false gap in a compound that is really a metal, as many with one d electron or a mixed valence are.", "Coordinates of k are in the reciprocal axes of the conventional cell.", "The remaining notes are on the crystal's structure and ground state.", "r²SCAN binds monovalent Cu in oxides too weakly against divalent Cu and the metal, by about 0.1 eV for each Cu atom in our test against measurement. So it makes Cu₂O unstable against CuO and Cu, though the real one is stable.", "r²SCAN+U can choose the wrong magnetic order, or give one to a crystal that really has none."], "caution": "Some of these results are doubtful; see the notes after them.", "values": {"refractive_index_at_589_nm": null, "onset_of_direct_absorption_at_1_per_μm_eV": null}, "structure": {"cell": {"a": 5.949, "b": 6.109, "c": 8.759}, "sites": [["Cu", "4e", 0, 0.25, 0.6432], ["Ni", "4c", 0.25, 0.25, 0.25], ["Sn", "4a", 0, 0, 0], ["O", "8h", 0, 0.012, 0.2346], ["O", "8i", 0.2357, 0.25, 0.0125]], "relaxed_in": "r²SCAN+U (U = 2.4 eV on Ni)", "starting_structure": "a calculated one from the Alexandria database"}, "ground_state": {"method": "r²SCAN+U", "program": "dft", "energy_above_hull_meV_per_atom": 102, "magnetic_order": "ferrimagnetic", "kind_of_order_is_decided_in_this_method": false}, "notes_on_the_results": {"notes": ["The unshifted direct gap is under 0.15 eV. The dipoles grow as one over that gap, and a shift doesn't shrink them, so the absorption near the edge can be far too high. So none of the figures in these notes is given as a value.", "Optical spectrum by independent particles, in the DFT code with r²SCAN+U, without excitons, local fields, phonons or spin–orbit coupling. Every transition is moved up by 2.04 eV, which makes the least direct gap 2.13 eV, as in HSE06. The band gap in HSE06 is 2.05 eV, and without phonons nothing is absorbed between the two.", "The transition across r²SCAN+U's least direct gap, at a point near k = (0, 0.5, 0), is forbidden or nearly so: its Kane energy 2|p|²/m is under 0.01 eV. No transition at that point up to 3.0 eV higher has a mean Kane energy of 1 eV.", "Averaged over polarisations, absorption reaches 1 per μm (10⁴ cm⁻¹) at 2.15 eV, which is 0.10 eV above the band gap of 2.05 eV, and 10 per μm at 2.40 eV. At 589 nm (2.10 eV) there is none.", "Some polarisation reaches 1 per μm at 2.13 eV, and at 2.28 eV all of them do, a spread of 0.15 eV. By axis, it is first reached at 2.13 eV along a, 2.24 eV along b and 2.28 eV along c.", "Up to 9 eV, the mean ε₂, smoothed by 0.1 eV, has peaks of 10 at 2.7 eV, 1.7 at 4.4 eV, 1.6 at 5.3 eV and 2.3 at 6.5 eV.", "With the ions held, the mean permittivity is 5.38 in the static limit, for a long-wave index of 2.32 and a birefringence of 0.315. At 589 nm the mean refractive index is 2.90 (2.83 along a, 3.17 along b and 2.68 along c), with a birefringence of 0.486. The mean index rises by 0.5985 from 656 to 486 nm, for an Abbe number of 3.2, which doesn't count, since the crystal absorbs at or near those wavelengths.", "Sunlight (AM1.5G) offers 13.5 mA/cm² above the band gap of 2.05 eV, of which a film 500 nm thick on a mirror, with no reflection at its front, absorbs 11.2 by direct transitions. With only the radiative loss of a perfect absorber with that gap, the film's efficiency would be 18.0%.", "The shift exceeds the gap that it corrects, so the strength of the absorption near the edge is uncertain. In a magnet one shift for all transitions is crude, and those within an ion's own shell, which colour many such crystals, are missing.", "The remaining notes are on the crystal's structure and ground state.", "The magnetic order is undecided, since the lowest states are too close to rank with confidence.", "The crystal has moments on Cu, which has no U, and in our tests on such compounds so narrow a gap in r²SCAN+U was typically a seventh of HSE06's."]}, "run_times": {"this_property": ["HSE06 single point with band energies (14 atoms, 48 k-points, bands at 7 k-points, spin-polarised): 27 s on 16 vCPUs (AMD EPYC).", "r²SCAN+U single point with independent-particle optics (14 atoms, 576 k-points, 288-point k-mesh for the optics, 124 bands, k·p interpolation between the k-points, spin-polarised): 55 s on 16 vCPUs (AMD EPYC).", "r²SCAN+U single point with independent-particle optics (14 atoms, 576 k-points, 1 k-point for the optics, 27 empty bands, spin-polarised): 68 s on 16 vCPUs (AMD EPYC).", "Together these used 40 vCPU-minutes."]}}